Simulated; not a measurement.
{"material": "amorphous Si₆₂B₂₁Zr₁₇ oxide", "nominal_atomic_percent": {"B": 7.25, "O": 65.46, "Si": 21.42, "Zr": 5.87}, "how_its_cells_were_made": "The learned potential PET-MAD-S 1.6 cooled 6 melts of about 100 atoms (starting temperature 4200 to 4500 K) at 120 K/ps, with its pressure corrected to DFT's, to 45% of their starting temperature, and then to 300 K in a few ps. VASP, in r²SCAN+rVV10 without spin, then relaxed each glass's atoms and volume at 0 K. Springs kept the hot anions from pairing. So fast a quench leaves more disorder than a real glass has, and the composition may really crystallise or unmix.", "cell": "Number 3 of 6. One cell's values scatter about the glass's.", "atoms_in_the_cell": {"B": 8, "O": 66, "Si": 21, "Zr": 6}, "structure": {"method": "A learned potential's quench, last relaxed in r²SCAN+rVV10 by our DFT code.", "cubic_cell_side_angstrom": 11.364, "positions_angstrom": {"B": [[8.22, 10.56, 3.01], [0.1, 10.73, 1.42], [0.86, 8.03, 7.87], [1.73, 10.26, 7.47], [10.89, 0.01, 8.27], [2.5, 3.02, 10.35], [7.97, 3.22, 2.67], [3.31, 10.06, 4.51]], "O": [[8.78, 9.68, 3.86], [0.62, 7.9, 9.21], [10.73, 2.03, 0.37], [8.91, 0.41, 10.9], [2.2, 2.06, 11.3], [1.99, 2.13, 3.14], [2.77, 11.25, 10.02], [10.51, 7.45, 11.29], [5.56, 0.92, 6.12], [4.73, 1.12, 8.66], [10.54, 9.69, 1.4], [7.35, 10.28, 9.09], [4.31, 11.06, 4.05], [9.5, 8.77, 9.15], [2.05, 10.46, 4.63], [3.09, 4.21, 10.78], [6.07, 8.35, 10.44], [10.61, 1.48, 4.41], [4.59, 3.15, 7.1], [7.04, 2.11, 7.98], [8.26, 7.33, 4.93], [1.83, 8.91, 7.46], [5.99, 10.84, 11.31], [5.79, 1.39, 1.72], [10.72, 8.04, 4.65], [7.66, 6.79, 7.55], [0.03, 3.7, 3.22], [7.86, 4.46, 8.55], [0.81, 2.6, 5.98], [0.88, 10.93, 0.32], [8.17, 9.2, 6.84], [6.71, 3.68, 2.82], [1.96, 4.52, 1.74], [3.26, 0.03, 1.23], [6.45, 6.85, 1.17], [4.57, 8.74, 1.63], [2.24, 4.95, 6.81], [9.45, 7.54, 2.44], [9.87, 6.2, 9.0], [3.93, 6.17, 1.15], [7.69, 6.4, 10.26], [1.55, 6.73, 4.91], [5.23, 7.01, 3.42], [9.26, 3.01, 6.83], [3.79, 8.82, 4.69], [11.16, 0.75, 9.38], [8.84, 0.34, 2.55], [10.67, 5.4, 5.42], [2.89, 11.0, 7.47], [3.01, 1.48, 5.6], [4.39, 3.63, 1.64], [4.76, 9.93, 9.03], [2.54, 4.41, 4.29], [5.98, 8.01, 5.86], [0.52, 10.91, 7.44], [6.99, 10.41, 2.41], [0.17, 0.22, 2.48], [2.23, 2.82, 9.03], [8.94, 3.26, 3.61], [8.28, 8.61, 0.41], [9.26, 2.53, 9.46], [4.04, 6.3, 5.55], [8.32, 2.54, 1.5], [9.59, 11.1, 7.94], [4.85, 2.29, 3.94], [0.1, 7.32, 7.02]], "Si": [[5.53, 1.9, 7.46], [4.45, 1.13, 4.96], [3.36, 4.66, 0.95], [10.47, 7.55, 9.67], [9.28, 8.13, 3.95], [9.76, 8.33, 1.05], [6.07, 9.88, 9.96], [8.65, 9.82, 8.25], [2.22, 0.44, 0.05], [8.27, 5.97, 8.81], [2.6, 5.61, 5.39], [1.65, 3.72, 3.1], [5.4, 2.77, 2.51], [7.16, 7.52, 11.26], [7.52, 7.81, 6.3], [3.79, 11.19, 8.79], [5.01, 7.18, 1.83], [4.78, 7.55, 4.88], [10.06, 1.46, 10.38], [0.04, 6.83, 5.47], [8.38, 2.99, 8.18]], "Zr": [[7.58, 0.64, 0.94], [10.32, 2.0, 2.38], [10.39, 3.41, 5.28], [1.19, 0.97, 4.53], [4.91, 10.64, 1.84], [2.55, 3.04, 7.1]]}}, "density": {"method": "The volume that VASP's r²SCAN+rVV10 gave after the learned potential's quench.", "known_error": "It was 4% from the measured density (root mean square) in 45 oxide glasses and dense films.", "g_per_cm3": 2.58}, "thermal_conductivity": {"method": "Calculated by the harmonic theory of Allen and Feldman, in r²SCAN+rVV10 without spin, by our plane-wave PAW DFT code. That relaxed the cell's atoms again at its volume, to 0.003 eV/Å, and found its force constants by perturbation theory, at 500 eV and Γ. They were interpolated to 4×4×4 wavevectors, with the long-ranged forces of the Born charges. A mode's diffusivity sums its couplings to the others by the heat flux, and we gave that sum's delta function a Gaussian's standard deviation of 1.5 meV, which is four spacings of the lower half of the modes. The modes have Bose–Einstein statistics, and the structure is frozen at every temperature. Anharmonicity, the long free paths of sound waves, any electrons' heat and a film's interfaces are left out.", "known_error": "It usually reads low, and it failed its check on films. For about 55 bulk oxide glasses at room temperature, it gave a median 0.8 of the measured value, and 0.65 to 1.1 for eight in ten. About a quarter of those were measured as diffusivities, which we multiplied by our own heat capacities. For 19 oxide and nitride films the median was 0.8 too, but that range was 0.5 to 1.6, and it predicted the changes between one laboratory's films no better than assuming none. In–Zn and In–Ga–Zn oxides read 0.45 to 0.75, and no oxide of Hf or Zr could be checked. Other temperatures are nearly unchecked, and the cold values can be much lower still, as Si₃N₄'s was at 100 K.", "at_300_k_w_per_m_k": 0.714, "along_x_y_and_z_at_300_k_w_per_m_k": [0.778, 0.613, 0.75], "by_temperature_w_per_m_k": {"100 K": 0.373, "150 K": 0.506, "200 K": 0.598, "250 K": 0.664, "300 K": 0.714, "400 K": 0.782, "500 K": 0.825, "600 K": 0.853}}, "dielectric_response": {"method": "Perturbation theory in r²SCAN+rVV10 by our DFT code, on a shifted 2×2×2 mesh, with the ions' part from the harmonic modes at Γ. One soft mode can dominate that part in a cell.", "known_error": "These weren't themselves checked against measurements. In 356 oxide cells both constants were a median 2% above those of a method in VASP, whose static constant erred by about 25% against measured oxides. That one was 1.6 to 1.8 times too high for five of nine films with much La or Zr, and only 0.4 to 0.6 of the four highest measured constants, those of Nb₂O₅, SrTa₂O₆, LaLuO₃ and a bismuth borate.", "electronic_dielectric_constant": 2.42, "static_dielectric_constant": 5.14, "mean_born_charges_e": {"B": 2.3, "O": -1.73, "Si": 3.35, "Zr": 4.25}}, "run_times": ["r²SCAN+rVV10 relaxation, perturbation theory with a field and Allen–Feldman sums in our DFT code (101 atoms): 448 s on 16 vCPUs (AMD EPYC)."]}